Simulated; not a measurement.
{"molecule": "InMe(OH)2", "what": "The cross section and rate for the ionisation of dihydroxo(methyl)indium by electrons, with its polarisability, in the gas", "formula": "CH5InO2", "ligands": {"Me": "methyl", "OH": "hydroxo"}, "about": "Each species is calculated as one molecule in vacuum, in its lowest form found. Molecules are chosen to fill series, and some have never been made.", "series": ["The ions of MMe(OH)2, in the gas", "The ions of In(OH)2X, in the gas", "The ions of InMeX2, in the gas", "The ions of InMe₃₋ₙ(OH)ₙ, in the gas", "The ions of InMe(OH)ₙ, in the gas"], "method": {"structure": "The lowest form found of the neutral, a singlet, from starts that the learned potential OrbMol-v2 proposed. It was relaxed in ωB97X-D3(BJ), in PySCF.", "cross_section": "The binary-encounter-Bethe (BEB) model of Kim and Rudd (Phys. Rev. A 50, 3954), a formula with no fitted constant, on the binding and kinetic energies of Hartree–Fock orbitals from PySCF 2.15.1. Those are in def2-TZVP. The level with the largest share (100%) of the orbital that ωB97X-D3(BJ)'s ion lacks is moved to ωB97M-V's vertical ionisation energy, as is any that lies above that, and the others keep Hartree–Fock's energies, which are often too deep. The rates depend strongly on those levels, so they're rougher than the peak. It's the total over all the ions that a collision gives, but leaves out excitation followed by autoionisation. Orbitals of like energies are listed together. Atoms beyond Ne have that basis uncontracted, and SBKJC core potentials, after Huo and Kim (Chem. Phys. Lett. 319, 576). Ionisation from those cores is left out.", "on_G₀W₀'s_levels": "The same sum, on ωB97X-D3(BJ)'s orbitals in that basis, with their binding energies from PySCF's G₀W₀ (density-fitted, by analytic continuation), and with no level moved. Each estimates a band of the photoelectron spectrum, without spin–orbit coupling, though beyond about 20 eV a real band often breaks up into satellites. Levels that DFT puts deeper than 40 eV only keep DFT's energies, and are marked so. A level's make-up is Löwdin's, in the free atoms' orbitals.", "dipole_and_polarisability": "ωB97M-V without its VV10 term, in PySCF, with all electrons in x2c-TZVPPall and diffuse functions. The polarisability is the electronic part alone, from the dipole in small static fields."}, "checks_against_measurements": ["On 13 measured peak cross sections of main-group molecules (etchants, CO2 and halides of Si, Ga, Ge and Sn), BEB on Hartree–Fock's levels is off by a mean of 1.54 Å² (20.6%), and it misses the limits that were set beforehand (20% in values, 50% in their differences, and 85% of those with the right sign). Its mean signed error is -9.8%, and its largest is 3.71 Å². Its differences between related molecules are 38% off, and 10 of the 11 that are clearly not zero have the right sign. On those 13, BEB on G₀W₀'s levels is off by 22.7%, and misses the limits too. On 7 more (alcohols, oxides of nitrogen and C2H2), which are too few to judge, the two are off by 12.5% and 20.6%, or 16.1% and 19.5% with a rough value for SiMe4.", "The rates, and the cross sections away from the peak, aren't checked.", "On 240 measured photoelectron bands up to 20 eV, of 50 small closed-shell molecules with no metal (matched in order), G₀W₀ is off by a mean of 0.24 eV (1.6%) and at most 1.0 eV, which passes the limit of 3% that was set beforehand. On 58 measured first bands of closed shells, many with heavy atoms, G₀W₀ is off by a mean of 0.15 eV (1.3%) and at most 0.5 eV, which passes the limit of 3% that was set beforehand. Radicals' aren't checked.", "On 16 measured polarisabilities (of hydrides, halides, three metallocenes and OsO4), ωB97M-V is off by a mean of 0.31 Å³ (3.6%), which passes the limit of 6% that was set beforehand, as do its trends. It had no case like this one, so this counts as unchecked."], "doubts": ["Some of these results are doubtful; see the notes after them."], "vertical_ionisation_energy_eV": {"ωB97M-V": 10.64, "PBE0-D3(BJ)": 10.29, "r²SCAN-D4": 9.98, "B2GP-PLYP-D3(BJ)": 10.66, "CCSD(T)": 10.73}, "Hartree–Fock_orbitals_[binding_eV,kinetic_eV,electrons]": [[11.5, 34.1, 2], [12.2, 63.8, 2, "moved to the ionisation energy"], [12.4, 60.0, 2], [12.8, 56.0, 2], [14.2, 52.9, 2], [15.4, 27.1, 4], [16.8, 51.4, 2], [17.1, 49.5, 2], [25.2, 43.4, 2], [28.0, 120.9, 8], [28.3, 110.8, 2], [34.7, 72.7, 4], [97.4, 89.6, 6], [144.6, 59.7, 2], [305.6, 435.9, 2], [558.3, 794.5, 4]], "BEB_cross_section_Å²": {"12 eV": 0.141, "15 eV": 0.924, "20 eV": 2.95, "30 eV": 6.0, "50 eV": 9.07, "70 eV": 10.1, "100 eV": 10.2, "200 eV": 8.69, "500 eV": 5.45, "1000 eV": 3.41}, "its_peak": {"eV": 88, "Å²": 10.2}, "BEB_rate_coefficient_for_Maxwellian_electrons_m³_per_s": {"kT = 2 eV": {"value": 1.4e-16, "with_the_methods'_highest_and_lowest_ionisation_energies": [1.3e-16, 1.6e-16]}, "kT = 3 eV": {"value": 1.3e-15, "with_the_methods'_highest_and_lowest_ionisation_energies": [1.3e-15, 1.5e-15]}, "kT = 5 eV": {"value": 1e-14, "with_the_methods'_highest_and_lowest_ionisation_energies": [1e-14, 1.1e-14]}, "kT = 10 eV": {"value": 6e-14, "with_the_methods'_highest_and_lowest_ionisation_energies": [6e-14, 6.2e-14]}}, "on_G₀W₀'s_levels": {"G₀W₀_levels_[binding_eV,kinetic_eV,electrons,make-up]": [[10.8, 63.6, 4, "97% O 2p"], [11.1, 38.2, 2, "57% C 2p, 21% O 2p"], [11.3, 55.8, 2, "90% O 2p"], [12.9, 53.9, 2, "70% O 2p"], [14.5, 30.9, 2, "53% C 2p, 36% H 1s"], [14.6, 26.8, 2, "58% C 2p, 37% H 1s"], [15.5, 51.5, 2, "65% O 2p"], [15.9, 48.2, 2, "59% O 2p"], [22.4, 49.6, 2, "41% C 2s, 34% H 1s"], [24.5, 117.4, 4, "92% In 4d"], [24.8, 120.7, 4, "99% In 4d"], [24.9, 103.8, 2, "82% In 4d"], [29.7, 73.4, 4, "72% O 2s"], [85.1, 89.8, 6, "100% In 4p", "DFT's"], [128.3, 60.4, 2, "99% In 4s", "DFT's"], [279.7, 435.5, 2, "99% C 1s", "DFT's"], [522.0, 793.9, 4, "100% O 1s", "DFT's"]], "BEB_cross_section_Å²": {"12 eV": 0.3, "15 eV": 1.39, "20 eV": 3.75, "30 eV": 7.16, "50 eV": 10.5, "70 eV": 11.5, "100 eV": 11.6, "200 eV": 9.76, "500 eV": 6.08, "1000 eV": 3.79}, "its_peak": {"eV": 86, "Å²": 11.6}, "BEB_rate_coefficient_for_Maxwellian_electrons_m³_per_s": {"kT = 2 eV": 2e-16, "kT = 3 eV": 1.9e-15, "kT = 5 eV": 1.3e-14, "kT = 10 eV": 7.3e-14}, "agreement": "Its first level, at 10.80 eV, is 2% above ωB97M-V's vertical ionisation energy. Its peak is 14% above that on Hartree–Fock's levels, and its rate at kT = 3 eV is 39% above theirs."}, "in_ωB97M-V": {"dipole_moment_D": 0.66, "mean_polarisability_Å³": 8.43}, "atoms_in_ωB97X-D3(BJ)_Å": "In 0.000 0.000 0.000; C 0.687 -1.363 1.463; H 0.123 -2.294 1.389; H 1.746 -1.568 1.313; H 0.534 -0.943 2.457; O 1.130 0.693 -1.484; H 0.685 1.312 -2.067; O -1.850 0.731 -0.059; H -2.017 1.329 -0.791", "notes_on_the_results": {"doubts": ["In r²SCAN-D4, InMe(OH)2⁺ at the neutral's structure slid away from the electronic state that it started in."]}, "run_times": ["ωB97X-D3(BJ) relaxations of a neutral species, with its vibrations, and its single points in four functionals and with spin–orbit coupling, and its ions at that structure, its Hartree–Fock orbitals and its dipole in small fields, in PySCF (9 atoms): 627 s on 4 vCPUs (AMD EPYC).", "ωB97X-D3(BJ) single points of a neutral and its cation, with the neutral's Hartree–Fock orbitals and G0W0 levels, in PySCF (9 atoms): 36 s on 4 vCPUs (AMD EPYC)."]}